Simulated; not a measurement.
{"formula": "C21H12ClN3O", "space_group": "P-1", "property": "spin–orbit splittings at the band edges", "method": {"name": "r²SCAN with spin–orbit coupling", "program": "dft", "known_error": "In our tests on 11 semiconductors with no atom heavier than tellurium, r²SCAN's split-off energies were typically 5% under the measured ones (in Carrier and Wei, arXiv:cond-mat/0403409), while its gaps are usually too narrow, and its spin splittings have had only one test against measurement (Sakano et al., arXiv:1205.3005)."}, "notes": ["The bands, and so the gap, were made self-consistent with spin–orbit coupling, with no atom moved.", "The crystal has an inversion, which with time reversal keeps every level twofold, so no band's spins are split.", "Coordinates of k are in the reciprocal axes of the conventional cell.", "The remaining notes are on the crystal's structure and ground state.", "In a crystal of molecules, the gap in r²SCAN+rVV10 was typically 35 to 45% narrower than by G₀W₀ in our tests."], "values": {"r²SCAN_gap_without_the_coupling_eV": 2.34, "r²SCAN_gap_with_the_coupling_eV": 2.34, "valence_top_at": "zone-boundary point k = (0, 0.5, −0.5)", "conduction_bottom_at": "near k = (0.54, −0.25, 0.29)", "valence_spin_splitting_meV": 0, "valence_spin_splitting_coefficient_α_eV_Å": 0, "conduction_spin_splitting_meV": 0, "conduction_spin_splitting_coefficient_α_eV_Å": 0}, "structure": {"cell": {"a": 8.727, "b": 10.27, "c": 11.01, "alpha": 99.61, "beta": 97.18, "gamma": 117.79}, "sites": [["C", "2i", 0.0104, 0.2932, 0.4887], ["C", "2i", 0.0127, 0.3606, 0.2866], ["C", "2i", 0.0672, 0.7415, 0.4098], ["C", "2i", 0.0722, 0.676, 0.6126], ["C", "2i", 0.1564, 0.2386, 0.8756], ["C", "2i", 0.1717, 0.3786, 0.9249], ["C", "2i", 0.1746, 0.2972, 0.4851], ["C", "2i", 0.2295, 0.7463, 0.41], ["C", "2i", 0.2339, 0.6802, 0.6099], ["C", "2i", 0.2714, 0.2311, 0.8017], ["C", "2i", 0.2927, 0.6841, 0.058], ["C", "2i", 0.3018, 0.5115, 0.9015], ["C", "2i", 0.2958, 0.825, 0.111], ["C", "2i", 0.2956, 0.8653, 0.2392], ["C", "2i", 0.2966, 0.9231, 0.0363], ["C", "2i", 0.2946, 0.9975, 0.2913], ["C", "2i", 0.2955, 0.0552, 0.0872], ["C", "2i", 0.2931, 0.0915, 0.2145], ["C", "2i", 0.3115, 0.7141, 0.5088], ["C", "2i", 0.4021, 0.3611, 0.7773], ["C", "2i", 0.4155, 0.5004, 0.8265], ["H", "2i", 0.0014, 0.7633, 0.3322], ["H", "2i", 0.0539, 0.136, 0.8926], ["H", "2i", 0.0812, 0.3844, 0.9814], ["H", "2i", 0.2666, 0.6043, 0.1174], ["H", "2i", 0.2982, 0.658, 0.6882], ["H", "2i", 0.2975, 0.8921, 0.9376], ["H", "2i", 0.2961, 0.0279, 0.3908], ["H", "2i", 0.2904, 0.1937, 0.2554], ["H", "2i", 0.2978, 0.1305, 0.0287], ["H", "2i", 0.4359, 0.7158, 0.5054], ["H", "2i", 0.4901, 0.3531, 0.7193], ["H", "2i", 0.5174, 0.6028, 0.8088], ["O", "2i", 0.3128, 0.7743, 0.3134], ["N", "2i", 0.0889, 0.392, 0.2077], ["N", "2i", 0.3075, 0.3004, 0.479], ["N", "2i", 0.319, 0.6541, 0.9471], ["Cl", "2i", 0.2467, 0.0543, 0.7347]], "relaxed_in": "r²SCAN+rVV10", "starting_structure": "a measured one from the Crystallography Open Database"}, "ground_state": {"method": "r²SCAN+rVV10", "program": "dft", "energy_above_hull_meV_per_atom": 326, "magnetic_order": "none"}, "notes_on_the_results": {"notes": ["Without the coupling, neither edge is a threefold level that lies clear of the other bands, so no split-off energy is given.", "The remaining notes are on the crystal's structure and ground state.", "Its volume ends 6% smaller than in the measured structure from which it began. The calculation leaves out thermal and zero-point expansion."]}, "run_times": {"this_property": ["r²SCAN single point, 2 runs (76 atoms): 12 s (18 k-points) and 29 s (60 k-points) on 16 vCPUs (Intel Xeon).", "r²SCAN single point with band energies, 2 runs (76 atoms, 18 k-points): 38 s (bands at 52 k-points) and 67 s (bands at 95 k-points) on 16 vCPUs (Intel Xeon).", "r²SCAN+SOC single point with band energies (76 atoms, 18 k-points, with a search for the band edges over many further k-points): 82 s on 16 vCPUs (Intel Xeon).", "Together these used 61 vCPU-minutes."]}}